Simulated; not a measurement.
{"formula": "LaPt3S4", "space_group": "Pm-3n", "property": "band gap", "method": {"name": "HSE06, without phonons or spin–orbit coupling, but for the values that name the coupling", "program": "dft", "known_error": "In our tests HSE06 closed several narrow gaps, of up to 0.3 eV, and an optical one of 0.75 eV. A zero can also be false where the real crystal has a lower symmetry."}, "notes": ["The calculation keeps the crystal's symmetry, so it could miss a gap that needs orbitals or charges to order, or atoms to pair."], "structure": {"cell": {"a": 6.733}, "sites": [["La", "2a", 0, 0, 0], ["Pt", "6c", 0.25, 0, 0.5], ["S", "8e", 0.25, 0.25, 0.25]], "relaxed_in": "r²SCAN", "starting_structure": "a guess, made by putting other elements into another crystal's structure, and relaxing or resizing it with learned potentials"}, "values": {"band_gap_eV": 0.0, "band_gap_with_spin_orbit_eV": 0.0}, "ground_state": {"method": "r²SCAN", "program": "dft", "energy_above_hull_meV_per_atom": 49, "band_gap_eV": 0.0, "band_gap_with_spin_orbit_eV": 0.0, "magnetic_order": "none"}, "notes_on_the_results": {"notes": ["When HSE06 is made self-consistent with spin–orbit coupling, there is still no gap."]}, "run_times": {"this_property": ["HSE06 single point with band energies (16 atoms, 54 k-points, bands at 3 k-points): 51 s on 16 vCPUs (Intel Xeon).", "HSE06 single point (16 atoms, 54 k-points): 11 s on 16 vCPUs (AMD EPYC).", "r²SCAN+SOC single point with band energies (16 atoms, 5×5×5 k-mesh, with a search for the band edges over many further k-points): 14 s on 16 vCPUs (AMD EPYC).", "HSE06+SOC single point with band energies (16 atoms, 54 k-points, bands at 1 k-point): 2.6 min on 32 vCPUs (Intel Xeon).", "Together these used 1.7 vCPU-hours."]}}